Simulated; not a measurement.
{"formula": "CaGa2SnO6", "space_group": "R3", "property": "Mössbauer parameters", "of": {"nucleus": "119Sn"}, "method": {"name": "r²SCAN", "program": "dft", "known_error": "In our tests its isomer shifts missed 27 measured ones by 0.12 mm/s on average, and its splittings were typically a quarter off, and too large for tin(II)."}, "notes": ["The parameters are for atoms at rest. Velocities are for the γ ray of 23.87 keV. The splitting has the sign of eQVzz, for the excited level's tabulated quadrupole moment Q of −132 mb (Stone, IAEA, INDC(NDS)-0833, 2021).", "The isomer shift is against CaSnO₃ or SnO₂, from the density at the nucleus by a straight line that is fitted to the measured shifts of 27 sites. How well it ranks similar crystals hasn't been tested.", "Spin–orbit coupling is left out, which can move the gradients at and beside Sn. In our tests it moved some heavy elements' by next to nothing, and Bi's in Bi₂Se₃ by over half.", "The remaining notes are on the crystal's structure and ground state.", "The gap in r²SCAN is typically 20 to 30% too narrow, by our tests."], "structure": {"cell": {"a": 5.278, "c": 13.888}, "sites": [["Ca", "3a", 0, 0, 0], ["Ga", "3a", 0, 0, 0.2254], ["Ga", "3a", 0, 0, 0.7276], ["Sn", "3a", 0, 0, 0.5177], ["O", "9b", 0.0327, 0.3407, 0.7949], ["O", "9b", 0.0862, 0.732, 0.2895]], "relaxed_in": "r²SCAN", "starting_structure": "a calculated one from the Alexandria database"}, "values": {"sites": {"Sn": {"isomer_shift_mm_per_s": 0.24, "quadrupole_splitting_mm_per_s": -0.32, "Vzz_1e21_V_per_m2": 3.84, "asymmetry": 0, "Vzz_axis": "along c"}}}, "ground_state": {"method": "r²SCAN", "program": "dft", "energy_above_hull_meV_per_atom": 79, "magnetic_order": "none"}, "notes_on_the_results": {"notes": ["By Löwdin's projections, Sn's valence shell holds 0.81 s and 1.43 p electrons, of which the p orbital along the axis of Vzz holds 0.47 electrons, and the two across it 0.48 each on average. These counts move charge from anions to cations, so they compare only between sites with like neighbours, and to about 0.03 electron. In our tests an imbalance of under 0.2 electron followed the gradient poorly. In a few test crystals an s electron was worth about +3.6 mm/s of shift, and a p electron −0.4."]}, "run_times": {"this_property": ["r²SCAN single point with electric field gradients (10 atoms, 7×7×7 k-mesh): 13 s on 4 vCPUs (AMD EPYC).", "r²SCAN single point (10 atoms, 7×7×7 k-mesh): 14 s on 4 vCPUs (AMD EPYC).", "Together these used 1.8 vCPU-minutes."]}}